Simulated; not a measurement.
{"formula": "MgTiNiIr", "space_group": "F-43m", "property": "optical response and colour of a metal", "method": {"name": "r²SCAN", "program": "dft", "known_error": "In our tests on 21 metals, its reflectance near 633 nm missed the measured one by 4 percentage points in the median, but by 19 to 28 in copper, TiN and AuAl₂, and in an earlier test by 38 in VN."}, "notes": ["The spectrum is that of independent particles, without local fields or spin–orbit coupling. The free electrons' damping isn't calculated, but taken as 0.1 eV. The transitions between bands are smeared by 0.1 eV, and their lifetimes, which would smooth peaks and dips, are left out.", "A reflectance is a flat surface's at normal incidence, and the colour is that of its mirror reflection in daylight. They and ε are means over polarisations. The film is free-standing and has that mean ε, and the sunlight is AM1.5G. The sphere is far smaller than the wavelength, and a value for a range is a mean over photon energy. The dip is the lowest clear local minimum from 390 to 750 nm, and its place is only rough.", "These are the figures of the magnetic order that is given, and can change much with that order. The plasma energy and colour can be far off if the moments are false.", "The lowest plasmon is taken as the first energy at which ε₁ rises through zero with an ε₂ under 2, or under 5 if that zero is sharp. The strongest peak of energy loss can lie far higher. Over 8 eV ε₁ often grazes zero, so the plasmon can be many eV wide, and another zero could have counted. Its energy hasn't been tested against measurement."], "caution": "The crystal's structure or ground state is in some doubt; see the notes after the results.", "values": {"unscreened_plasma_energy_of_free_electrons_eV": 4.43, "lowest_plasmon_eV": 15.07, "interband_onset_eV": null, "reflectance_percent": {"450 nm": 48, "550 nm": 46, "633 nm": 50, "650 nm": 50}, "permittivity_at_633_nm": {"ε1": 2.8, "ε2": 18}, "dip_in_reflectance": {"wavelength_nm": 530, "reflectance_percent": 45}, "interband_ε2": {"0.5 eV": 53, "0.75 eV": 38, "1 eV": 36, "1.25 eV": 23, "1.5 eV": 19, "2 eV": 17, "3 eV": 17, "5 eV": 8.6}, "colour_CIELAB": {"L*": 74, "a*": 3, "b*": -2, "C*": 3}, "sunlight_absorbed_by_an_opaque_piece_percent": 45, "daylight_through_a_10_nm_film_percent": 27, "absorption_of_a_small_sphere_in_water_um2_per_um3": {"400 to 700 nm": 12, "700 to 1350 nm": 6.1}, "mean_interband_ε2_from_800_to_2500_nm": 32}, "structure": {"cell": {"a": 6.086}, "sites": [["Mg", "4a", 0, 0, 0], ["Ti", "4b", 0.5, 0.5, 0.5], ["Ni", "4c", 0.25, 0.25, 0.25], ["Ir", "4d", 0.75, 0.75, 0.75]], "relaxed_in": "r²SCAN", "starting_structure": "a calculated one from the Alexandria database"}, "ground_state": {"method": "r²SCAN", "program": "dft", "energy_above_hull_meV_per_atom": 36, "magnetic_order": "ferromagnetic", "kind_of_order_is_decided_in_this_method": false}, "notes_on_the_results": {"notes": ["The mean ε₁ first rises through zero at 1.50 eV, but with an ε₂ of 20 that is too damped to count as a plasmon. The lowest zero that is sharp, or has little loss, is the plasmon at 15.07 eV.", "Up to 8 eV, the mean ε₂ of the transitions between bands has a local peak of 21 at 3.5 eV. It is already over 1 at 0.3 eV, the lowest energy that is looked at, so no onset is given. A clear window, in which it stays under 1 just above the plasmon, is looked for only where the plasmon lies under 5 eV.", "The absorption of a small sphere of it in water has no strong, clear peak between 0.5 and 5 eV, but rises to 62 μm² per μm³ by 5 eV. The sphere's plasmon needs ε₁ near −3.5 and a small ε₂.", "The remaining notes are on the crystal's structure and ground state.", "The magnetic order is undecided, since the lowest states are too close to rank with confidence. DFT often gives a metal weak moments that the real one lacks, so this one's may not be real."]}, "run_times": {"this_property": ["r²SCAN single point with independent-particle optics (4 atoms, 16×16×16 k-mesh, 64 bands, k·p interpolation between the k-points, spin-polarised): 1.9 min on 4 vCPUs (AMD EPYC)."]}}